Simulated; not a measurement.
{"defect": "interstitial O", "place": "3.4 Å inside the electrode from interface 1", "stack": "amorphous HfO₂ between W(110) electrodes", "series": ["Interstitial O, in a stack of amorphous HfO₂ between W(110) electrodes, by its depth", "Interstitial O inside the electrode, for amorphous HfO₂ between electrodes, by the electrode"], "model": "The clean cell has 236 atoms and an area of 114 Å², with sides of 10.4 and 11.0 Å. It repeats the electrode and the oxide with no vacuum, so it's a shorted capacitor with two interfaces, whose outer planes of metal are 19.4 Å apart. The electrode is 5 atomic planes of bcc W(110). It has r²SCAN's lattice. The oxide has its exact formula, with no further oxygen for the electrode. So thin a glass lies partly in layers along the electrodes. In r²SCAN this glass's bands lie about 0.3 eV lower in its middle than near its faces, which a charged defect feels, and which the given edges average out. The learned potential PET-MAD melted the oxide and cooled it over 19 ps to its bulk's density, with springs that kept the electrode whole and the layers from mixing. r²SCAN took one of 2 such stacks, in which less space charge was frozen than in the lowest, moved oxygen between its faces and its middle to let out a frozen charge, tried 56 local disturbances on it (none of the last round lowered it by over 0.06 eV), and relaxed its atoms and period. It is one model, and a real interface has many structures. A barrier comes from a straight line through the oxide's inner potentials, extended towards the metal, though in a glass they can bend. ", "method": "Plane-wave PAW DFT, with waves that fade out about a cutoff of 510 eV and end at 561, a shifted 2×2×1 k-mesh and 0.2 eV of Gaussian smearing, extrapolated to none. The meta-GGA r²SCAN relaxed all the atoms. The screened hybrid HSE06, the meta-GGA LAK and the GGA PBEsol are single points on its structures. Each functional's last run had a search for lower electronic states, and a free spin unless a note says otherwise. A hybrid gives the oxide the widest gap of these, and is the least suited to the metal. The learned potential PET-MAD tried it in 14 voids of this region, and relaxed 23 more starts around the best. r²SCAN relaxed 5 of the resulting forms. Before r²SCAN's lowest form was chosen, another learned potential relaxed 64 distortions of the best so far, and r²SCAN relaxed 3 of the new forms that it gave. The lattice is the clean stack's. Every formation energy includes r²SCAN's step to a 4×4×1 mesh, which is −0.03 eV. The oxide's band edges are its bulk's in the same functional, lined up by the potential at its inner atoms. A glass's lie in the tails of its bands. The cell is neutral, so any charge on the defect comes from the electrodes, whose Fermi level sets it. Every value is for this cell's 8.8 × 10¹³ defects per cm², with no correction to a lone defect. Inside the oxide that density favours smaller charges, lowers a positive defect's levels and raises a negative one's. No value has vibrations or temperature.", "known_errors": "Against 10 measured barriers for electrons, in stacks with stoichiometric interfaces, HSE06 was 1.34 eV off on average (42% of their size), mostly too low. That failed our check, as it did no better between like cases than predicting no change. Against 8 measured barriers for electrons, in stacks with oxidised interfaces, HSE06 was 0.80 eV off on average (25% of their size), mostly too low. That failed our check, as it did no better between like cases than predicting no change. A defect's shift of the barrier had the measured sign in 9 of 9 cases in HSE06, as a median over sites, though 7 of those medians were under 0.1 eV. No formation energy or size of a shift was checked. Where this model's barriers differ from a real gate's, a defect inside the oxide can take another charge there, and its energy differs by about its charge times that. In r²SCAN, doubling the cell's area (at one k-point) lowered the formation energies of charged defects inside the oxide by 0.07 to 0.21 eV in HfO₂ (four cases, averaging 3.5% of their mean size) and by 0.4 to 0.5 eV in SiO₂ (three, 23%). It moved two in amorphous Al₂O₃ by −0.1 and +0.7 eV, the second of which had rebuilt the small cell's glass, and two at an interface by up to 0.06 eV. A harder search, from other random starts, agreed within 0.02 eV in 22 of 23 sampled cases, and lowered one O vacancy in a glass by 1.4 eV (23%). Both used only PET-MAD. Further starts from another learned potential lowered 5 of 50 cases by over 0.1 eV, by a median of 0.4 eV (19%) and up to 4.8, and the method says whether this case had those. No search annealed, so a lower form can still be missed, above all in a glass.", "notes": ["In r²SCAN the bonding also changed over 5 Å from the defect (Hf139–O197), which is particular to this model, and the bands' shifts include that dipole."], "conventions": "A formation energy exchanges atoms with O₂ molecules. Edges and peaks count from the Fermi level, and the near atoms' places from the defect, with z rising through the oxide from interface 1 to 2. The barrier runs from the Fermi level to the oxide's conduction edge. The bands' shift fades towards a far electrode because the two are shorted. The barrier's shift follows that of the bands back to the nearer interface, and a positive one raises the electrode's effective work function.", "formation_energy_eV": {"HSE06": 0.52, "LAK": 0.66, "r²SCAN": 0.17, "PBEsol": -0.09}, "electron_barrier_of_the_clean_interface_eV": {"HSE06": 1.6, "LAK": 1.29, "r²SCAN": 1.22, "PBEsol": 1.01}, "shift_of_that_barrier_eV": {"HSE06": -0.06, "LAK": -0.06, "r²SCAN": -0.05, "PBEsol": -0.05}, "agreement_of_the_functionals": {"formation_energy": "opposite signs, with a spread of 0.75 eV, or 208% of its mean size", "shift_of_the_barrier": "the same sign in all, with a spread of 0.01 eV"}, "relaxed_structure": {"r²SCAN": {"bonds_angstrom": {"O237": {"W56": 1.96, "W37": 1.97, "W36": 2.12, "W41": 2.15, "W52": 2.32, "W57": 2.46}}, "new_bonds_between_host_atoms_angstrom": {"W73–O197": 2.29}, "broken_bonds_angstrom": {"W37–W56": 3.91, "Hf139–O197": 3.17}, "largest_move_of_a_host_atom_angstrom": {"within 5 Å": 0.39, "beyond": 0.68}, "near_atoms_angstrom": {"O237": [0.0, 0.0, 0.0], "W56": [0.74, -0.94, 1.56], "W37": [-1.03, 1.12, -1.25], "W36": [1.81, 0.26, -1.07], "W41": [-0.62, -1.79, -1.03], "W52": [0.33, 1.96, 1.19], "W57": [-2.13, -0.08, 1.24], "W40": [2.05, -2.48, -1.0], "W24": [0.56, -0.75, -3.32], "W51": [2.98, 1.27, 1.16], "W33": [1.53, 3.02, -1.07], "W61": [-1.83, -2.82, 1.26], "W69": [-0.93, 1.0, 3.35], "W42": [-3.3, -1.07, -1.06], "W53": [-2.37, 2.66, 1.19], "W55": [3.29, -1.46, 1.2], "W60": [0.86, -3.54, 1.3]}}}, "other_minima_without_the_electronic_search": {"r²SCAN": [{"eV_higher": 0.26, "bonded_to": "six W"}, {"eV_higher": 0.32, "bonded_to": "four W"}, {"eV_higher": 0.37, "bonded_to": "six W"}]}, "electrons": {"HSE06": {"oxide_edges_nearest_the_defect_in_the_clean_stack_eV": {"valence": -3.96, "conduction": 1.6}, "bader_charges": {"O237": -1.38, "W56": 0.29, "W37": 0.17, "W36": 0.22, "W41": 0.18, "W52": 0.18, "W57": 0.18}, "their_changes_from_the_clean_stack": {"W56": 0.23, "W37": 0.18, "W36": 0.22, "W41": 0.21, "W52": 0.13, "W57": 0.09}, "spin_on_the_near_atoms_muB": 0.0, "shift_of_the_oxide's_bands_eV_by_distance_from_that_interface": {"4 Å": -0.04, "7 Å": -0.03, "9 Å": -0.01, "12 Å": -0.01, "15 Å": 0.0}}, "LAK": {"oxide_edges_nearest_the_defect_in_the_clean_stack_eV": {"valence": -3.3, "conduction": 1.29}, "bader_charges": {"O237": -1.38, "W56": 0.29, "W37": 0.16, "W36": 0.21, "W41": 0.17, "W52": 0.18, "W57": 0.18}, "their_changes_from_the_clean_stack": {"W56": 0.22, "W37": 0.18, "W36": 0.21, "W41": 0.2, "W52": 0.11, "W57": 0.07}, "spin_on_the_near_atoms_muB": 0.04, "shift_of_the_oxide's_bands_eV_by_distance_from_that_interface": {"4 Å": -0.05, "7 Å": -0.04, "9 Å": -0.02, "12 Å": -0.01, "15 Å": 0.0}}, "r²SCAN": {"oxide_edges_nearest_the_defect_in_the_clean_stack_eV": {"valence": -3.22, "conduction": 1.22}, "bader_charges": {"O237": -1.34, "W56": 0.28, "W37": 0.17, "W36": 0.21, "W41": 0.18, "W52": 0.17, "W57": 0.17}, "their_changes_from_the_clean_stack": {"W56": 0.22, "W37": 0.18, "W36": 0.21, "W41": 0.2, "W52": 0.12, "W57": 0.08}, "spin_on_the_near_atoms_muB": 0.0, "shift_of_the_oxide's_bands_eV_by_distance_from_that_interface": {"4 Å": -0.04, "7 Å": -0.03, "9 Å": -0.01, "12 Å": -0.01, "15 Å": 0.0}}, "PBEsol": {"oxide_edges_nearest_the_defect_in_the_clean_stack_eV": {"valence": -2.88, "conduction": 1.01}, "bader_charges": {"O237": -1.3, "W56": 0.27, "W37": 0.18, "W36": 0.21, "W41": 0.18, "W52": 0.17, "W57": 0.16}, "their_changes_from_the_clean_stack": {"W56": 0.23, "W37": 0.2, "W36": 0.21, "W41": 0.2, "W52": 0.12, "W57": 0.09}, "spin_on_the_near_atoms_muB": 0.0, "shift_of_the_oxide's_bands_eV_by_distance_from_that_interface": {"4 Å": -0.04, "7 Å": -0.03, "9 Å": -0.01, "12 Å": -0.01, "15 Å": 0.0}}}, "run_times": ["survey of an interstitial's places with the learned potential PET-MAD (237 atoms): 123 s on 16 vCPUs (Intel Xeon).", "search of the defect's forms with the learned potential PET-MAD (237 atoms): 303 s on 16 vCPUs (Intel Xeon).", "relaxation with r²SCAN, 10 runs (236 to 237 atoms): 138 to 853 s each on 16 vCPUs (AMD EPYC, Intel Xeon).", "single point with r²SCAN, 4 runs (236 to 237 atoms): 266 to 941 s each on 32 vCPUs (AMD EPYC, Intel Xeon).", "relaxations with a learned potential, and not DFT (237 atoms): 7 s on one shared H100.", "single point with HSE06, 2 runs (236 to 237 atoms): 273 to 299 s each on one H200.", "single point with LAK, 2 runs (236 to 237 atoms): 2,679 to 3,771 s each on 32 vCPUs (AMD EPYC, Intel Xeon).", "single point with PBEsol, 2 runs (236 to 237 atoms): 424 to 607 s each on 32 vCPUs (AMD EPYC)."]}